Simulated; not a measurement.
{"property": "adsorption energy beyond DFT", "adsorbate": "RuO4", "adsorbate_name": "ruthenium tetroxide", "adsorbate_formula": "O4Ru", "surface": "bare Cu(111)", "series": ["Adsorption of compounds of Ru on bare Cu(111), changing the ligands", "Adsorption of RuO4 on the close-packed faces of bare metals, changing the metal", "Adsorption of RuO4 on the metals, nitrides and oxides that meet in selective deposition, changing the surface"], "definition": "The energy of the slab with one adsorbate, less those of the relaxed clean slab and the free adsorbate, so that a negative one means binding. It has no zero-point, thermal or spin–orbit term.", "slab": "The slab was cut from the bulk crystal, with 4 atomic layers. The lowest 2 are held at the bulk's places. Its cell has 64 Cu, and one adsorbate on one side, which is 1.14 per nm².", "structures": "A value beyond DFT is from single points on r²SCAN+rVV10's lattice and structures, and not at its own minimum. The structure with the adsorbate is the lowest found in which it stays whole, from poses that learned potentials proposed. Its Ru is bonded to 1 Cu of the surface; 3 of its O are each bonded to 3 Cu of the surface.", "methods": {"RPA": "Exact exchange and the RPA's correlation on PBEsol's orbitals, with PAW, cutoffs of 570 eV for the orbitals and 200 eV for the response, and the DFT code's own corrections for that cutoff and for the mesh. It takes the whole slab, without spin, in a cell 24 Å high, with a shifted 2×2 mesh, and the free adsorbate in a box. The slab has Fermi–Dirac smearing of 0.1 eV.", "the functionals": "Plane-wave PAW DFT, with a dipole correction and Gaussian smearing of 0.2 eV, extrapolated to none. r²SCAN+rVV10 relaxed the slabs at a cutoff of 570 eV with a shifted 2×2 mesh, and their energies are single points with a shifted 4×4 mesh. rev-vdW-DF2 and vdW-DF2 each relaxed the lowest structure and its references again, with no search of its own (so a looser form may be lower in it) and with the slab scaled to its own lattice, at 510 eV (570 for vdW-DF2). The free adsorbate is in a box, at Γ with 0.01 eV of smearing. The DFT code's cutoffs are the middle of a smooth edge, and its single points have its search for lower electronic states. The slab's runs have no spin, and that with the adsorbate was tested for a magnetic state."}, "known_errors": {"beyond DFT": "This sort of face and adsorbate is unchecked against measurements. Against 16 measured energies of NH₃ and small organic molecules on Cu, Ag, Au and Pt, RPA erred by 0.12 eV (18%) on average, and missed our marks for changes between like cases; r²SCAN+rVV10 erred by 0.22 eV (31%) in the same cases. In tests of convergence alone, a finer mesh or a higher response cutoff moved the RPA by 0.01 eV (1%) on average.", "the functionals": "Against 16 measured energies of NH₃ and small organic molecules on Cu, Ag, Au and Pt, r²SCAN+rVV10 failed our check. It missed them by 0.22 eV on average (31% of their mean), always binding too strongly, and changes between like cases by 0.22 eV (42%). The other methods' errors in the energies were 11% in rev-vdW-DF2, 34% in vdW-DF2 and 55% in RPBE (4 cases). None of those adsorbates had Ru. Against the RPA on its own structures, on Cu, Ru, Mo and TiN, r²SCAN+rVV10 bound molecules more strongly by 0.42 eV on average (44%, in 38 cases), and atoms and radicals by 0.45 eV (12%, in 17). rev-vdW-DF2 did so by 21% and 13%. In 70 random cases, two searches that were at least as thorough as this one differed by over 0.05 eV in five (by up to 1.2 eV, or about 50%), and in a sixth only one of them found a minimum with the molecule whole. So a lower structure is missed in a few per cent or more. In 25 cases, 1.3 to 2 times the area moved the energy by 0.02 eV on average (1%), and 0.19 at most. On ten metallic faces two more held layers moved CO's and O's energies by 0.06 eV on average (2%), and by 0.13 at most."}, "adsorption_energy_eV": {"RPA": -3.27, "r²SCAN+rVV10": -3.62, "rev-vdW-DF2": -2.73, "vdW-DF2": -2.46}, "agreement": "All the methods agree on the sign.", "structure": {"about": "In Å, from the slab's nearest atom, with z along the outward normal.", "cell_ang": [[10.07, 0.0, 0.0], [-5.035, 8.721, 0.0], [0.0, 0.0, 23.0]], "adsorbate": ["Ru -1.26 2.24 2.43", "O -1.27 3.80 1.33", "O -2.62 1.46 1.33", "O 0.10 1.45 1.34", "O -1.24 2.22 4.08"], "nearest_atoms_of_the_slab": ["Cu 0.00 0.00 0.00", "Cu 1.30 2.26 0.00", "Cu 0.03 4.48 0.00", "Cu -2.56 0.00 0.00", "Cu -2.58 4.48 0.01", "Cu -3.86 2.26 0.01", "Cu -1.28 2.24 -0.23", "Cu 2.53 0.05 -0.10", "Cu -1.28 6.64 -0.10", "Cu -5.08 0.05 -0.10", "Cu -3.78 0.79 -2.08", "Cu -1.27 5.13 -2.08", "Cu 1.24 0.79 -2.09", "Cu -2.54 2.98 -2.11", "Cu -1.27 0.77 -2.11", "Cu 0.00 2.98 -2.11"]}, "run_times": ["the RPA on PBEsol's orbitals, in the DFT code (69 atoms): 135 s on one H200.", "the RPA on PBEsol's orbitals, in the DFT code (64 atoms): 138 s on one H100.", "the RPA on PBEsol's orbitals, for the free adsorbate, in the DFT code (5 atoms): 15 s on one H200."]}